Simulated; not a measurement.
{"formula": "Zr2Pd3Ga4", "space_group": "Cmce", "property": "Bader charges", "method": {"name": "r²SCAN, with Bader's analysis of the density", "program": "our DFT code", "known_error": "In our tests on over 100 crystals, our DFT code's and VASP's mean charges of an element differed by 0.01 e in the median, and by about 0.3 e at most, in perchlorates, where our DFT code's match a calculation with all the electrons."}, "notes": ["Sites are numbered by element in the order of the structure's list, and are given only where an element's atoms differ by 0.05 e or more.", "A Bader charge is not an oxidation state: in a salt it's usually smaller, and in an alloy it also counts how the atoms share the space.", "Our own script averages the atoms' charges, and gives any maximum of the density on a bond between two like atoms of a non-metal or metalloid to those atoms.", "Electrons between the atoms, as in an electride, count as an atom's unless the density has a maximum there."], "values": {"mean_charges_e": {"Zr": 1.47, "Pd": -0.93, "Ga": -0.04}, "charges_of_unlike_sites_e": {"Pd1": -1.08, "Pd2": -0.86, "Ga1": -0.22, "Ga2": 0.14}, "mean_basin_volumes_Å3": {"Zr": 15.7, "Pd": 19.1, "Ga": 15.2}}, "structure": {"cell": {"a": 5.54, "b": 14.785, "c": 7.299}, "sites": [["Zr", "8f", 0, 0.1002, 0.4007], ["Pd", "4a", 0, 0, 0], ["Pd", "8e", 0.25, 0.2652, 0.25], ["Ga", "8e", 0.25, 0.4373, 0.25], ["Ga", "8f", 0, 0.1742, 0.0235]], "relaxed_in": "r²SCAN", "starting_structure": "a calculated one from the Alexandria database"}, "ground_state": {"method": "r²SCAN", "program": "our DFT code", "energy_above_hull_meV_per_atom": 37, "magnetic_order": "none"}, "run_times": {"this_property": ["Our DFT code, r²SCAN single point with Bader charges (18 atoms, 320 k-points): 37 s on 16 vCPUs (Intel Xeon)."]}}